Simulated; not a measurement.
{"formula": "SrCu2TiS4", "space_group": "I222", "property": "dielectric response", "method": {"name": "r²SCAN perturbation theory, at 0 K", "program": "dft", "known_error": "In our tests against measurements, in r²SCAN, electronic permittivities over 5, in transition metals' compounds, were typically 16% too high (12 crystals)."}, "notes": ["In our tests on crystals that have gaps under 1.5 eV and no Pb or Bi, the electronic permittivity was up to 40% off.", "Our six compounds of Cu had electronic permittivities 15 to 38% too high.", "The indices and the reflectance, at normal incidence, hold well below the gap and above the vibrations, and the polarisability is by Clausius and Mossotti's relation. A single permittivity is a mean over directions, and the single index and the reflectance follow from the mean electronic permittivity. The principal indices are listed lowest first, and the birefringence is their spread.", "Tensors have x along a and y in the plane of a and b, and a Born tensor is that of the atom at its site's listed position, with a row for each direction of the field.", "The listed frequencies are harmonic, at Γ and transverse, with each degenerate set given once, and a negative one is imaginary. Stability away from Γ wasn't calculated.", "The remaining notes are on the crystal's structure and ground state.", "r²SCAN puts Cu's and Ag's filled d levels too high, so such a compound's gap is typically 0.6 to 1.1 eV too narrow, and can close."], "caution": "Some of these results are doubtful; see the notes after them.", "values": {"static_permittivity": null, "electronic_permittivity": 8.21, "ionic_permittivity": null, "refractive_index": 2.86, "principal_refractive_indices": [2.785, 2.881, 2.927], "birefringence": 0.143, "reflectance_below_the_gap": 0.233, "electronic_polarisability_Å3_per_formula_unit": 28.7, "static_permittivity_tensor": null, "electronic_permittivity_tensor": [[8.3, 0, 0], [0, 7.75, 0], [0, 0, 8.57]], "born_charges_e": [{"site": "Sr", "mean": 2.7, "tensor": [[2.15, 0, 0], [0, 2.9, 0], [0, 0, 3.04]]}, {"site": "Cu", "mean": 0.7, "tensor": [[0.41, -0.35, 0], [-0.14, 1.04, 0], [0, 0, 0.64]]}, {"site": "Ti", "mean": 3.75, "tensor": [[4.14, 0, 0], [0, 2.72, 0], [0, 0, 4.38]]}, {"site": "S", "mean": -1.96, "tensor": [[-1.78, -0.95, 0.48], [-0.7, -1.92, 0.75], [0.6, 0.76, -2.18]]}], "infrared_active_frequencies_cm-1": [-53, -50, 48, 65, 85, 124, 134, 144, 152, 161, 208, 299, 345, 346, 400, 405, 409], "permittivity_that_each_adds": null, "other_optical_frequencies_cm-1": [131, 162, 269, 357], "highest_polar_longitudinal_frequency_cm-1": 444}, "structure": {"cell": {"a": 6.069, "b": 7.102, "c": 7.888}, "sites": [["Sr", "2a", 0, 0, 0], ["Cu", "4j", 0, 0.5, 0.1592], ["Ti", "2c", 0, 0, 0.5], ["S", "8k", 0.2113, 0.1852, 0.3281]], "relaxed_in": "r²SCAN", "starting_structure": "a calculated one from the Alexandria database"}, "ground_state": {"method": "r²SCAN", "program": "dft", "energy_above_hull_meV_per_atom": 81, "magnetic_order": "none"}, "notes_on_the_results": {"notes": ["The least direct gap is only 0.52 eV in r²SCAN, whose gaps are usually too narrow, so the electronic permittivity and the figures that grow with it may be too large. In our tests r²SCAN's ε∞ was 7% above measurement in GaAs, but 29% in Cu₂O, whose band edge has d states.", "The static permittivity is too unsure to count as a result. A vibration at Γ is imaginary, at 53i cm⁻¹, so in r²SCAN the crystal would distort, unless zero-point motion or heat holds it. The ions' response holds only at a minimum. Moving the atoms along the vibration at 53i cm⁻¹ would lower the space group to C2. From the electrons and the real vibrations alone, the static permittivity would be 12.7 along a, 12.6 along b and 16.4 along c, with a mean of 13.9. That leaves out a polar vibration that came out imaginary or at zero, so a real crystal's value may be far higher for a field along that vibration's dipole.", "The lowest optical vibration's kinetic energy is 77% Cu and 17% S, and the highest one's 53% S and 46% Ti."]}, "run_times": {"this_property": ["r²SCAN DFPT Γ-point phonons, permittivity and Born charges with their ground state (8 atoms, 6×6×6 k-mesh, further k-points of its own for the field's response): 2.0 min on 16 vCPUs (Intel Xeon)."]}}